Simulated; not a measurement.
{"series": "Binding of C₃H₄N₂, to give M(II) with 1 × pyrazole, at a net charge of +2", "what_changes": "the element M", "about": "These values are gathered from the members' own records, and the series may have further members that aren't given here. A pair of members is compared in the methods that have both. The methods disagree on it if two put it in opposite orders, each by more than any stated margin, and it's otherwise too close to tell if one is within that margin. Signs are counted likewise. A percentage is null where the mean size is within the margin. Agreement between methods doesn't show that they're right.", "quantities": [{"quantity": "log₁₀ K of binding, with 12 outer waters", "methods_and_checks": ["Single points in def2-TZVPD and SMD water, with any CCSD(T) in a local approximation (DLPNO) and near its basis limit, on B3LYP-D4's structures and vibrations of the lowest forms that a learned potential proposed, at 25 °C. Any CCSD(T) has ωB97M-V's outer waters. All methods share their arrangements, which scatter by about 6 kJ/mol a solute, so small differences between members may be chance. Against 553 binding constants that were measured, or follow from measured constants, ωB97M-V's values with 12 outer waters were 2.5 powers of ten off on average (50% of their mean size), with a mean error of +1.8. The other methods' average misses were: PBE0-D3(BJ) 3.3, r²SCAN-D4 2.9, CCSD(T) 2.5 (on 131). Between like-charged cases that differ only in the ion or the ligand, the 2741 changes were off by 67% of their measured mean size, and 92% of the 1754 of a power of ten or more had the right sign. Within one oxidation state, the 2708 changes were off by 67% of their measured mean size, and 92% of the 1736 of a power of ten or more had the right sign. The check of ωB97M-V, whose marks were 2 powers of ten, 50% and 85%, was missed."], "members": [{"member": "Mn", "note": "[Mn(H₂O)₆]²⁺ + C₃H₄N₂ ⇌ [Mn(C₃H₄N₂)(H₂O)₅]²⁺ + H₂O.", "ωB97M-V": 2.9, "PBE0-D3(BJ)": 2.7, "r²SCAN-D4": 2.8}, {"member": "Fe", "note": "[Fe(H₂O)₆]²⁺ + C₃H₄N₂ ⇌ [Fe(C₃H₄N₂)(H₂O)₅]²⁺ + H₂O.", "ωB97M-V": 2.6, "PBE0-D3(BJ)": 3.0, "r²SCAN-D4": 2.8}, {"member": "Co", "note": "[Co(H₂O)₆]²⁺ + C₃H₄N₂ ⇌ [Co(C₃H₄N₂)(H₂O)₅]²⁺ + H₂O.", "ωB97M-V": 3.6, "PBE0-D3(BJ)": 3.8, "r²SCAN-D4": 3.2}, {"member": "Ni", "note": "[Ni(H₂O)₆]²⁺ + C₃H₄N₂ ⇌ [Ni(C₃H₄N₂)(H₂O)₅]²⁺ + H₂O.", "ωB97M-V": 5.8, "PBE0-D3(BJ)": 5.3, "r²SCAN-D4": 5.4}, {"member": "Cu", "note": "[Cu(H₂O)₆]²⁺ + C₃H₄N₂ ⇌ [Cu(C₃H₄N₂)(H₂O)₅]²⁺ + H₂O.", "ωB97M-V": 4.4, "PBE0-D3(BJ)": 4.4, "r²SCAN-D4": 4.5}, {"member": "Zn", "note": "[Zn(H₂O)₆]²⁺ + C₃H₄N₂ ⇌ [Zn(C₃H₄N₂)(H₂O)₅]²⁺ + H₂O.", "ωB97M-V": 3.7, "PBE0-D3(BJ)": 3.0, "r²SCAN-D4": 3.3, "CCSD(T)": 3.7}, {"member": "Ru", "note": "[Ru(H₂O)₆]²⁺ + C₃H₄N₂ ⇌ [Ru(C₃H₄N₂)(H₂O)₅]²⁺ + H₂O. Its record lists a doubt.", "ωB97M-V": 8.9, "PBE0-D3(BJ)": 9.9, "r²SCAN-D4": 11.5, "CCSD(T)": 9.7}, {"member": "Pd", "note": "[Pd(H₂O)₄]²⁺ + C₃H₄N₂ ⇌ [Pd(C₃H₄N₂)(H₂O)₃]²⁺ + H₂O. Its record lists a doubt.", "ωB97M-V": 8.9, "PBE0-D3(BJ)": 9.4, "r²SCAN-D4": 9.6, "CCSD(T)": 10.0}, {"member": "Cd", "note": "[Cd(H₂O)₇]²⁺ + C₃H₄N₂ ⇌ [Cd(C₃H₄N₂)(H₂O)₅]²⁺ + 2 H₂O.", "ωB97M-V": 3.2, "PBE0-D3(BJ)": 5.5, "r²SCAN-D4": 3.4, "CCSD(T)": 4.1}, {"member": "Sn", "note": "[Sn(H₂O)₅]²⁺ + C₃H₄N₂ ⇌ [Sn(C₃H₄N₂)(H₂O)₃]²⁺ + 2 H₂O.", "ωB97M-V": 2.4, "PBE0-D3(BJ)": 2.5, "r²SCAN-D4": 2.8, "CCSD(T)": 3.7}, {"member": "Pt", "note": "[Pt(H₂O)₄]²⁺ + C₃H₄N₂ ⇌ [Pt(C₃H₄N₂)(H₂O)₃]²⁺ + H₂O.", "ωB97M-V": 11.5, "PBE0-D3(BJ)": 13.2, "r²SCAN-D4": 12.7, "CCSD(T)": 12.6}, {"member": "Hg", "note": "[Hg(H₂O)₆]²⁺ + C₃H₄N₂ ⇌ [Hg(C₃H₄N₂)(H₂O)₅]²⁺ + H₂O.", "ωB97M-V": 4.6, "PBE0-D3(BJ)": 5.8, "r²SCAN-D4": 4.7, "CCSD(T)": 6.1}, {"member": "Pb", "note": "[Pb(H₂O)₆]²⁺ + C₃H₄N₂ ⇌ [Pb(C₃H₄N₂)(H₂O)₅]²⁺ + H₂O.", "ωB97M-V": 2.7, "PBE0-D3(BJ)": 1.0, "r²SCAN-D4": 1.4}], "agreement": {"margin": 0.5, "all methods": {"on_each_member's_sign": {"agree": 13, "disagree": 0}, "on_each_pair's_order": {"agree": 54, "disagree": 1, "too_close_to_tell": 23}}, "PBE0-D3(BJ) against ωB97M-V": {"on_each_member's_sign": {"agree": 13, "disagree": 0}, "on_each_pair's_order": {"agree": 58, "disagree": 1, "too_close_to_tell": 19}, "mean_difference": 0.331, "mean_absolute_difference_as_percent_of_the_mean_size": 16.1, "mean_absolute_difference_in_changes_between_members_as_percent_of_their_mean_size": 38.7}, "r²SCAN-D4 against ωB97M-V": {"on_each_member's_sign": {"agree": 13, "disagree": 0}, "on_each_pair's_order": {"agree": 59, "disagree": 0, "too_close_to_tell": 19}, "mean_difference": 0.223, "mean_absolute_difference_as_percent_of_the_mean_size": 12.4, "mean_absolute_difference_in_changes_between_members_as_percent_of_their_mean_size": 31.6}, "CCSD(T) against ωB97M-V": {"on_each_member's_sign": {"agree": 7, "disagree": 0}, "on_each_pair's_order": {"agree": 17, "disagree": 0, "too_close_to_tell": 4}, "mean_difference": 0.957, "mean_absolute_difference_as_percent_of_the_mean_size": 15.5, "mean_absolute_difference_in_changes_between_members_as_percent_of_their_mean_size": 13.0}}}, {"quantity": "log₁₀ K of binding, with no outer waters", "methods_and_checks": ["Single points in def2-TZVPD and SMD water, with any CCSD(T) in a local approximation (DLPNO) and near its basis limit, on B3LYP-D4's structures and vibrations of the lowest forms that a learned potential proposed, at 25 °C. Each species' form was chosen by ωB97M-V, allowing for outer waters, and so needn't be its lowest without them, or in another method. Against 553 binding constants that were measured, or follow from measured constants, ωB97M-V's values with no outer waters were 9.3 powers of ten off on average (185% of their mean size), with a mean error of +9.3. The other methods' average misses were: PBE0-D3(BJ) 10.0, r²SCAN-D4 10.1, LC-ωPBE-D3(BJ) 10.4, CCSD(T) 9.1 (on 188). Between like-charged cases that differ only in the ion or the ligand, the 2741 changes were off by 121% of their measured mean size, and 93% of the 1754 of a power of ten or more had the right sign. Within one oxidation state, the 2708 changes were off by 120% of their measured mean size, and 93% of the 1736 of a power of ten or more had the right sign. The check of ωB97M-V, whose marks were 2 powers of ten, 50% and 85%, was missed."], "members": [{"member": "Mn", "note": "[Mn(H₂O)₆]²⁺ + C₃H₄N₂ ⇌ [Mn(C₃H₄N₂)(H₂O)₅]²⁺ + H₂O.", "ωB97M-V": 1.3, "PBE0-D3(BJ)": 1.9, "r²SCAN-D4": 1.3, "LC-ωPBE-D3(BJ)": 2.2}, {"member": "Fe", "note": "[Fe(H₂O)₆]²⁺ + C₃H₄N₂ ⇌ [Fe(C₃H₄N₂)(H₂O)₅]²⁺ + H₂O.", "ωB97M-V": 1.5, "PBE0-D3(BJ)": 2.2, "r²SCAN-D4": 1.7, "LC-ωPBE-D3(BJ)": 2.5}, {"member": "Co", "note": "[Co(H₂O)₆]²⁺ + C₃H₄N₂ ⇌ [Co(C₃H₄N₂)(H₂O)₅]²⁺ + H₂O.", "ωB97M-V": 2.5, "PBE0-D3(BJ)": 3.1, "r²SCAN-D4": 2.8, "LC-ωPBE-D3(BJ)": 3.6}, {"member": "Ni", "note": "[Ni(H₂O)₆]²⁺ + C₃H₄N₂ ⇌ [Ni(C₃H₄N₂)(H₂O)₅]²⁺ + H₂O.", "ωB97M-V": 3.5, "PBE0-D3(BJ)": 4.0, "r²SCAN-D4": 3.6, "LC-ωPBE-D3(BJ)": 4.7}, {"member": "Cu", "note": "[Cu(H₂O)₆]²⁺ + C₃H₄N₂ ⇌ [Cu(C₃H₄N₂)(H₂O)₅]²⁺ + H₂O.", "ωB97M-V": 4.2, "PBE0-D3(BJ)": 4.9, "r²SCAN-D4": 4.7, "LC-ωPBE-D3(BJ)": 5.8}, {"member": "Zn", "note": "[Zn(H₂O)₆]²⁺ + C₃H₄N₂ ⇌ [Zn(C₃H₄N₂)(H₂O)₅]²⁺ + H₂O.", "ωB97M-V": 1.8, "PBE0-D3(BJ)": 2.3, "r²SCAN-D4": 1.6, "LC-ωPBE-D3(BJ)": 2.8, "CCSD(T)": 1.8}, {"member": "Ru", "note": "[Ru(H₂O)₆]²⁺ + C₃H₄N₂ ⇌ [Ru(C₃H₄N₂)(H₂O)₅]²⁺ + H₂O. Its record lists a doubt.", "ωB97M-V": 8.0, "PBE0-D3(BJ)": 10.4, "r²SCAN-D4": 11.0, "LC-ωPBE-D3(BJ)": 9.7, "CCSD(T)": 8.9}, {"member": "Pd", "note": "[Pd(H₂O)₄]²⁺ + C₃H₄N₂ ⇌ [Pd(C₃H₄N₂)(H₂O)₃]²⁺ + H₂O. Its record lists a doubt.", "ωB97M-V": 10.2, "PBE0-D3(BJ)": 11.5, "r²SCAN-D4": 11.1, "LC-ωPBE-D3(BJ)": 11.7, "CCSD(T)": 11.3}, {"member": "Cd", "note": "[Cd(H₂O)₇]²⁺ + C₃H₄N₂ ⇌ [Cd(C₃H₄N₂)(H₂O)₅]²⁺ + 2 H₂O.", "ωB97M-V": 2.3, "PBE0-D3(BJ)": 3.8, "r²SCAN-D4": 1.6, "LC-ωPBE-D3(BJ)": 4.4, "CCSD(T)": 3.2}, {"member": "Sn", "note": "[Sn(H₂O)₅]²⁺ + C₃H₄N₂ ⇌ [Sn(C₃H₄N₂)(H₂O)₃]²⁺ + 2 H₂O.", "ωB97M-V": 2.0, "PBE0-D3(BJ)": 2.5, "r²SCAN-D4": 1.5, "LC-ωPBE-D3(BJ)": 3.8, "CCSD(T)": 3.2}, {"member": "Pt", "note": "[Pt(H₂O)₄]²⁺ + C₃H₄N₂ ⇌ [Pt(C₃H₄N₂)(H₂O)₃]²⁺ + H₂O.", "ωB97M-V": 12.4, "PBE0-D3(BJ)": 14.0, "r²SCAN-D4": 13.7, "LC-ωPBE-D3(BJ)": 14.0, "CCSD(T)": 13.5}, {"member": "Hg", "note": "[Hg(H₂O)₆]²⁺ + C₃H₄N₂ ⇌ [Hg(C₃H₄N₂)(H₂O)₅]²⁺ + H₂O.", "ωB97M-V": 4.8, "PBE0-D3(BJ)": 5.8, "r²SCAN-D4": 4.8, "LC-ωPBE-D3(BJ)": 6.3, "CCSD(T)": 6.2}, {"member": "Pb", "note": "[Pb(H₂O)₆]²⁺ + C₃H₄N₂ ⇌ [Pb(C₃H₄N₂)(H₂O)₄]²⁺ + 2 H₂O.", "ωB97M-V": 0.0, "PBE0-D3(BJ)": 0.8, "r²SCAN-D4": -0.6, "LC-ωPBE-D3(BJ)": 1.4, "CCSD(T)": 0.7}], "agreement": {"margin": 0.5, "all methods": {"on_each_member's_sign": {"agree": 12, "disagree": 1}, "on_each_pair's_order": {"agree": 63, "disagree": 1, "too_close_to_tell": 14}}, "PBE0-D3(BJ) against ωB97M-V": {"on_each_member's_sign": {"agree": 12, "disagree": 0, "too_close_to_tell": 1}, "on_each_pair's_order": {"agree": 68, "disagree": 0, "too_close_to_tell": 10}, "mean_difference": 0.977, "mean_absolute_difference_as_percent_of_the_mean_size": 23.3, "mean_absolute_difference_in_changes_between_members_as_percent_of_their_mean_size": 15.0}, "r²SCAN-D4 against ωB97M-V": {"on_each_member's_sign": {"agree": 12, "disagree": 0, "too_close_to_tell": 1}, "on_each_pair's_order": {"agree": 64, "disagree": 0, "too_close_to_tell": 14}, "mean_difference": 0.331, "mean_absolute_difference_as_percent_of_the_mean_size": 15.2, "mean_absolute_difference_in_changes_between_members_as_percent_of_their_mean_size": 25.2}, "LC-ωPBE-D3(BJ) against ωB97M-V": {"on_each_member's_sign": {"agree": 12, "disagree": 0, "too_close_to_tell": 1}, "on_each_pair's_order": {"agree": 67, "disagree": 0, "too_close_to_tell": 11}, "mean_difference": 1.42, "mean_absolute_difference_as_percent_of_the_mean_size": 33.8, "mean_absolute_difference_in_changes_between_members_as_percent_of_their_mean_size": 10.3}, "CCSD(T) against ωB97M-V": {"on_each_member's_sign": {"agree": 7, "disagree": 0, "too_close_to_tell": 1}, "on_each_pair's_order": {"agree": 25, "disagree": 0, "too_close_to_tell": 3}, "mean_difference": 0.913, "mean_absolute_difference_as_percent_of_the_mean_size": 17.6, "mean_absolute_difference_in_changes_between_members_as_percent_of_their_mean_size": 8.8}}}, {"quantity": "the product's shortest bond from the centre to that ligand, in Å", "methods_and_checks": ["B3LYP-D4 in C-PCM water, with no outer waters. Each species' form was chosen by ωB97M-V, allowing for outer waters, and so needn't be its lowest without them, or in another method."], "members": [{"member": "Mn", "note": "In [Mn(C₃H₄N₂)(H₂O)₅]²⁺.", "B3LYP-D4": 2.186}, {"member": "Fe", "note": "In [Fe(C₃H₄N₂)(H₂O)₅]²⁺.", "B3LYP-D4": 2.111}, {"member": "Co", "note": "In [Co(C₃H₄N₂)(H₂O)₅]²⁺.", "B3LYP-D4": 2.073}, {"member": "Ni", "note": "In [Ni(C₃H₄N₂)(H₂O)₅]²⁺.", "B3LYP-D4": 2.041}, {"member": "Cu", "note": "In [Cu(C₃H₄N₂)(H₂O)₅]²⁺.", "B3LYP-D4": 1.966}, {"member": "Zn", "note": "In [Zn(C₃H₄N₂)(H₂O)₅]²⁺.", "B3LYP-D4": 2.067}, {"member": "Ru", "note": "In [Ru(C₃H₄N₂)(H₂O)₅]²⁺.", "B3LYP-D4": 2.029}, {"member": "Pd", "note": "In [Pd(C₃H₄N₂)(H₂O)₃]²⁺.", "B3LYP-D4": 1.984}, {"member": "Cd", "note": "In [Cd(C₃H₄N₂)(H₂O)₅]²⁺.", "B3LYP-D4": 2.259}, {"member": "Sn", "note": "In [Sn(C₃H₄N₂)(H₂O)₃]²⁺.", "B3LYP-D4": 2.27}, {"member": "Pt", "note": "In [Pt(C₃H₄N₂)(H₂O)₃]²⁺.", "B3LYP-D4": 1.989}, {"member": "Hg", "note": "In [Hg(C₃H₄N₂)(H₂O)₅]²⁺.", "B3LYP-D4": 2.153}, {"member": "Pb", "note": "In [Pb(C₃H₄N₂)(H₂O)₄]²⁺.", "B3LYP-D4": 2.492}]}]}